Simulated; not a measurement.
{"formula": "Mg4HfZn5", "space_group": "P4/mmm", "property": "electric field gradients and quadrupole couplings", "method": {"name": "r²SCAN", "program": "dft", "known_error": "In our tests on 74 crystals, 83 quadrupole couplings of various elements lay typically 10% from the measured ones, and within 25% four times in five, though small ones can be far off."}, "notes": ["The gradients are for atoms at rest. Vzz is the tensor's principal value of largest size. A coupling is the size of eQVzz/h, for the isotope's tabulated quadrupole moment Q (Stone, IAEA, INDC(NDS)-0833, 2021). A site's number counts its element's sites in the structure's order.", "Spin–orbit coupling is left out, which can move the gradients at and beside Hf. In our tests it moved some heavy elements' by next to nothing, and Bi's in Bi₂Se₃ by over half."], "caution": "Some of these results are doubtful; see the notes after them.", "values": {"sites": {"Mg1": {"Vzz_1e21_V_per_m2": -0.1, "asymmetry": 0.0, "isotope": "25Mg", "quadrupole_coupling_size_MHz": 0.489, "highest_NQR_line_MHz": 0.147}, "Mg2": {"Vzz_1e21_V_per_m2": 0.12, "asymmetry": 0.0, "isotope": "25Mg", "quadrupole_coupling_size_MHz": 0.598, "highest_NQR_line_MHz": 0.179}, "Hf": {"Vzz_1e21_V_per_m2": 13.3, "asymmetry": 0.0, "isotope": "177Hf", "quadrupole_coupling_size_MHz": 1087, "highest_NQR_line_MHz": 233}, "Zn1": {"Vzz_1e21_V_per_m2": 0.91, "asymmetry": 0.0, "Vzz_axis": "along c", "isotope": "67Zn", "quadrupole_coupling_size_MHz": 2.7, "highest_NQR_line_MHz": 0.81}, "Zn2": {"Vzz_1e21_V_per_m2": 0.79, "asymmetry": 0.0, "Vzz_axis": "along c", "isotope": "67Zn", "quadrupole_coupling_size_MHz": 2.32, "highest_NQR_line_MHz": 0.696}, "Zn3": {"Vzz_1e21_V_per_m2": -0.89, "asymmetry": 0.0, "Vzz_axis": "along c", "isotope": "67Zn", "quadrupole_coupling_size_MHz": 2.62, "highest_NQR_line_MHz": 0.787}}}, "structure": {"cell": {"a": 3.202, "c": 16.885}, "sites": [["Mg", "2g", 0, 0, 0.2015], ["Mg", "2g", 0, 0, 0.4004], ["Hf", "1a", 0, 0, 0], ["Zn", "1d", 0.5, 0.5, 0.5], ["Zn", "2h", 0.5, 0.5, 0.1035], ["Zn", "2h", 0.5, 0.5, 0.3006]], "relaxed_in": "r²SCAN", "starting_structure": "a calculated one from the Alexandria database"}, "ground_state": {"method": "r²SCAN", "program": "dft", "energy_above_hull_meV_per_atom": 58, "magnetic_order": "none"}, "notes_on_the_results": {"notes": ["At Mg1, Mg2 and Hf, a coarser mesh of k-points may change the gradient by up to a quarter, or by 0.04 × 10²¹ V/m² where it is small."]}, "run_times": {"this_property": ["r²SCAN single point with electric field gradients, 2 runs (10 atoms): 9 s (1,176 k-points) and 17 s (2,352 k-points) on 16 vCPUs (AMD EPYC)."]}}